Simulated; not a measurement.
{"formula": "CaYPdPt", "space_group": "Amm2", "property": "plasma frequency and Fermi velocity", "method": {"name": "r²SCAN", "program": "The DFT code and BoltzTraP2 26.3.1", "known_error": "In our tests on 28 metals, its plasma frequencies missed the measured ones by 13% in the median and were mostly too high, most of all in the magnets Fe and FeSn, at 1.7 and 2.6 times the measured."}, "notes": ["BoltzTraP2 interpolated the bands from 369 irreducible k-points. The sums over the Fermi surface are at 300 K, without spin–orbit coupling. The plasma frequency is Drude's, unscreened. All electrons are taken to have one mean free path λ, which isn't calculated. Correlations that make electrons heavier are left out."], "structure": {"cell": {"a": 4.338, "b": 3.847, "c": 10.79}, "sites": [["Ca", "2a", 0, 0, 0], ["Y", "2b", 0.5, 0, 0.2791], ["Pd", "2b", 0.5, 0, 0.5612], ["Pt", "2a", 0, 0, 0.7256]], "relaxed_in": "r²SCAN", "starting_structure": "a calculated one from the Alexandria database"}, "values": {"plasma_frequency_eV": 4.16, "rms_fermi_velocity_1e5_m_per_s": 5.94, "resistivity_times_mean_free_path_1e-16_ohm_m2": 17.8, "lowest_plasma_frequency_eV": 3.5, "highest_plasma_frequency_eV": 4.85, "resistivity_times_mean_free_path_along_best_axis_1e-16_ohm_m2": 13.6, "resistivity_times_mean_free_path_along_worst_axis_1e-16_ohm_m2": 25.0}, "ground_state": {"method": "r²SCAN", "program": "dft", "energy_above_hull_meV_per_atom": 20, "magnetic_order": "none"}, "notes_on_the_results": {"notes": ["The plasma frequency is 4.85 eV along a, 4.03 along b and 3.50 along c, with a root mean square of 4.16. On their own k-mesh, these sums have 0.42 states per eV and atom at the Fermi level.", "The resistivity times λ is 13.6 × 10⁻¹⁶ Ω m² along a, 18.2 along b and 25.0 along c, with a harmonic mean of 17.8."]}, "run_times": {"this_property": ["r²SCAN single point with band energies, 3 runs (4 atoms, 480 k-points): from 17 s (bands at 150 k-points) to 35 s (bands at 320 k-points) on 4 vCPUs (AMD EPYC), summing to 73 s.", "BoltzTraP2, band interpolation and Boltzmann transport, 2 runs (4 atoms, 2 bands): 4 s (369 irreducible k-points) and 5 s (150 irreducible k-points) on 4 vCPUs (AMD EPYC).", "Together these used 5.5 vCPU-minutes."]}}